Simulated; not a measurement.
{"material": "A free film of tetragonal (P4₂/nmc) ZrO2 with (101) faces, 5 layers of cations thick, at +1.5% biaxial strain, bare", "series": ["A free film of tetragonal (P4₂/nmc) ZrO2 with (101) faces, 5 layers of cations thick, bare. What changes is the strain.", "A free film of a compound in the phase tetragonal (P4₂/nmc) with (101) faces, 5 layers of cations thick, at +1.5% biaxial strain, bare. What changes is the compound.", "A free film of ZrO2 with faces that come from the fluorite cube's {111}, 5 layers of cations thick, at +1.5% biaxial strain, bare. What changes is the phase and its face."], "method": "Plane-wave PAW DFT in VASP 6.6.1, with static nuclei and a 600 eV cutoff, on a neutral periodic film of Zr20O40 with 14 Å of vacuum and a dipole correction. It was cut from the crystal's r²SCAN+rVV10 structure (indexed on a cell of 3.595, 3.595 and 5.204 Å at 90.0°, 90.0° and 90.0°), with a face of 7.297 × 7.384 Å at 60.4°. Energies are on a 1×2 k-mesh that is shifted off Γ. Levels are on a 2×2 one with Γ, which can miss a band's edge, and so are HSE06's energies, as differences from r²SCAN+rVV10's. One-shot HSE06 is HSE06's energy and levels on r²SCAN+rVV10's orbitals, without self-consistency. There is no vibrational energy, substrate or electrode. The learned potential PET-MAD, with an electrostatic term of ours, relaxed 258 arrangements of a face on 1 cut between the layers of cations, with the inside held, and then 27 whole films. It also relaxed 3 starts made from the forms that like films take at another thickness or strain, in a smaller cell or in a like compound. With steps from PET-MAD, r²SCAN+rVV10 relaxed 3 structures, and this is the lowest that keeps the phase. The others ended +0.04 and -0.07 eV from it. No larger cell was searched, and no other phase unless this film or a like one fell into it. Every atom was free, with no symmetry. The other functionals' values are single points on that structure and on its crystal's. By our own marks, a film keeps its phase if at most a twentieth of its middle layers' bonds break, as few are new, and as vectors they lie within 0.3 Å of the crystal's on average, and keep 40% of the differences between their lengths. A bond that moves by over 1.2 Å counts as broken.", "known_errors": ["r²SCAN+rVV10's bare surface energies, as means over Wulff shapes, against 17 measured on oxides, nearly all by calorimetry on powders: 28% off on average (our mark is 25%), and 7 are too large in size; the changes between them are 79% off (mark 50%), and 37 of 49 go the right way. This missed our marks. The measurements disagree too: monoclinic ZrO2 has 3.45 J/m² by its heat of solution (Radha et al., 2009), and 1.93 by that of adsorbing water (Drazin and Castro, 2015).", "r²SCAN+rVV10's shifts of the outer atoms, against 18 from diffraction on TiO2, Al2O3, MgO and ZnO: 64% off on average (our mark is 40%), and 12 are too large in size; 16 of 18 have the right sign. This missed our marks.", "The crystals' ionisation energies in HSE06, one-shot or self-consistent, against 9 from photoemission on oxides and GaN: 7% off on average (our mark is 10%), and 3 are too large in size; the changes between them are 71% off (mark 50%), and 24 of 27 go the right way. This missed our marks.", "A search with twice the effort, from another seed, found a lower form, by over 0.02 J/m², in 0 of 40 bare films that keep their phase. The largest gain was 0.00 J/m², or 0% of their mean surface energy.", "The records give the forms so found, but a film with no such start may have missed as much.", "In PBEsol, Quantum ESPRESSO's energies for each area differ from VASP's by 1.1% on average, in 82 of our bare films.", "On average over the 319 of our bare ZrO2 films that had both, one-shot HSE06 differs from self-consistent HSE06 by 0.2% in the energy for each area, +0.05 eV (+0.6%) in the ionisation energy and +0.12 eV (+2.4%) in the gap."], "doubts": ["Some of these results are doubtful; see the notes after them."], "thickness_at_the_crystal's_density_nm": 1.45, "r²SCAN+rVV10_phase": "Of the 64 bonds that its middle has as cut, it has broken 0, and it has made 0 new. As vectors they lie 0.10 Å from the crystal's, and have 98% of the differences between their lengths. The coordination there is 6.6. So it keeps its phase. It is only metastable, as another film that was found lies 0.07 eV a cell (4 meV per cation) lower in r²SCAN+rVV10, at the same lattice. Of the 64 bonds that that one's middle has as cut, it has broken 8, and it has made 0 new. As vectors they lie 0.43 Å from the crystal's, and have 112% of the differences between their lengths. The coordination there is 6.5. So it has left its phase, as it was cut. Of the compound's crystals that we calculated, each turned and strained to fit, the nearest to its middle is polar orthorhombic (Pca2₁), with the atoms a root-mean-square 0.10 Å off, and the next is non-polar orthorhombic (Pbcn), at 0.31 Å.", "energies": {"about": "The film's energy over that of its crystal under the same strain, for the area of its two faces, so it's their mean.", "surface_energy_J_per_m2": {"r²SCAN+rVV10": 1.537, "r²SCAN": 1.309, "PBEsol": 1.248, "LDA": 1.477, "one-shot HSE06": 1.213, "spread_as_percent_of_the_main_value": 21}, "the_compound's_usual_phase": "monoclinic (P2₁/c)", "the_film's_energy_over_that_phase's_crystal_meV_per_cation": {"r²SCAN+rVV10": 520.8, "r²SCAN": 468.9, "PBEsol": 457.5, "LDA": 513.4, "one-shot HSE06": 463.0}, "its_own_crystal's_part_of_that_meV_per_cation": {"r²SCAN+rVV10": 71.5, "r²SCAN": 86.3, "PBEsol": 92.6, "LDA": 81.6, "one-shot HSE06": 108.2}}, "r²SCAN+rVV10_stress": {"about": "The film's stress beyond its crystal's, as the mean of its two faces. It's positive where a face would shrink, and x is along the cell's first axis.", "surface_stress_N_per_m": {"xx": 3.3, "yy": 2.84, "xy": 1.75}, "the_crystal's_own_GPa": {"xx": 4.25, "yy": 2.24, "xy": 0.0}}, "levels_eV": {"the_top's_vacuum_over_the_bottom's": {"r²SCAN+rVV10": -0.01, "r²SCAN": -0.01, "PBEsol": -0.01, "LDA": -0.01}, "about_the_edges": "Against the vacuum beside each face. The film's own edges are its last filled and first empty levels, wherever in the film they lie. The crystal's edges are those of the bulk, placed by the mean potential at the middle layers' cations, so they leave out surface states and confinement.", "the_film's_own_edges": {"r²SCAN+rVV10": {"top": {"ionisation_energy": 7.07, "electron_affinity": 2.75}, "bottom": {"ionisation_energy": 7.07, "electron_affinity": 2.76}, "gap": 4.31}, "one-shot HSE06": {"top": {"ionisation_energy": 7.8, "electron_affinity": 2.27}, "bottom": {"ionisation_energy": 7.8, "electron_affinity": 2.28}, "gap": 5.53}}, "the_crystal's_edges": {"r²SCAN+rVV10": {"top": {"ionisation_energy": 7.47, "electron_affinity": 2.92}, "bottom": {"ionisation_energy": 7.48, "electron_affinity": 2.93}, "gap": 4.55}, "one-shot HSE06": {"top": {"ionisation_energy": 8.18, "electron_affinity": 2.44}, "bottom": {"ionisation_energy": 8.18, "electron_affinity": 2.44}, "gap": 5.74}}, "a_triplet's_energy_over_this_state_in_r²SCAN+rVV10": "about 4.7. "}, "r²SCAN+rVV10_structure": {"about": "Coordinations are Hoppe's effective ones, with their weighted bond lengths. An anion's charge is Bader's, with its hydrogens'. A face's anions are those down to 1.2 Å under its outer layer of cations.", "space_group_within_0.05_A": "P-1", "its_cut_leaves_two_like_faces": true, "the_crystal": {"coordination": 6.5, "bond_A": 2.155, "bader_charge_e": 2.69, "anions": ["8 O on 4 cations at 2.24 Å, -1.34 e"]}, "layers_of_cations_from_the_top": {"coordination": [5.5, 6.6, 6.6, 6.6, 5.5], "bond_A": [2.13, 2.15, 2.157, 2.15, 2.13], "bader_charge_e": [2.65, 2.69, 2.69, 2.69, 2.65]}, "spacings_between_them_A": [2.876, 2.904, 2.904, 2.875], "their_changes_from_the_crystal's_percent": [-1.1, -0.1, -0.1, -1.1], "each_face's_anions_and_any_foreign_ones_inside": {"top": ["2 O on 2 cations at 2.05 Å, -1.29 e", "4 O on 3 cations at 2.18 Å, -1.35 e", "2 O on 4 cations at 2.22 Å, -1.33 e"], "bottom": ["2 O on 2 cations at 2.05 Å, -1.29 e", "4 O on 3 cations at 2.18 Å, -1.35 e", "2 O on 4 cations at 2.22 Å, -1.33 e"]}, "cell_A": [[7.297, 0.0, 0.0], [3.649, 6.42, 0.0], [0.0, 0.0, 27.6]], "fractional_positions": {"O": "0.8632 0.6483 0.7465; 0.9858 0.0317 0.7376; 0.4379 0.6114 0.7370; 0.4565 0.0778 0.7314; 0.0926 0.3149 0.6887; 0.6334 0.2721 0.6882; 0.1148 0.7050 0.6792; 0.6171 0.7425 0.6743; 0.2313 0.9635 0.6413; 0.7770 0.9460 0.6342; 0.3274 0.3720 0.6283; 0.8045 0.3974 0.6253; 0.4351 0.6312 0.5842; 0.9571 0.6060 0.5838; 0.4605 0.0436 0.5746; 0.9710 0.0540 0.5731; 0.6020 0.2831 0.5328; 0.1116 0.2762 0.5314; 0.6546 0.7017 0.5203; 0.1415 0.7150 0.5203; 0.7695 0.9507 0.4798; 0.2828 0.9369 0.4797; 0.3114 0.3757 0.4686; 0.8199 0.3693 0.4674; 0.4517 0.5978 0.4268; 0.9628 0.6086 0.4255; 0.4672 0.0461 0.4163; 0.9885 0.0217 0.4158; 0.6194 0.2546 0.3746; 0.0963 0.2807 0.3717; 0.6464 0.7058 0.3659; 0.1911 0.6898 0.3588; 0.8053 0.9092 0.3257; 0.3095 0.9478 0.3210; 0.7903 0.3803 0.3119; 0.3307 0.3386 0.3113; 0.9670 0.5745 0.2686; 0.9858 0.0405 0.2633; 0.4375 0.6211 0.2625; 0.5598 0.0046 0.2535", "Zr": "0.2842 0.9202 0.7136; 0.7963 0.9140 0.7115; 0.7737 0.4663 0.7076; 0.3221 0.4055 0.7051; 0.1300 0.2480 0.6082; 0.6444 0.2416 0.6068; 0.1223 0.7597 0.6055; 0.6405 0.7459 0.6006; 0.4599 0.5759 0.5021; 0.9727 0.5671 0.5004; 0.4518 0.0850 0.4997; 0.9650 0.0758 0.4979; 0.7837 0.9061 0.3995; 0.3018 0.8926 0.3946; 0.7797 0.4102 0.3933; 0.2940 0.4047 0.3919; 0.1016 0.2470 0.2950; 0.6501 0.1858 0.2925; 0.6270 0.7388 0.2886; 0.1394 0.7312 0.2865"}}, "notes_on_the_results": {"doubts": ["No barrier towards the lower film was calculated, so this one may only rest on a shoulder on the way there."]}, "run_times": ["a crystal's r²SCAN+rVV10 relaxation in VASP, with steps from PET-MAD, 10 runs (12 to 24 atoms): 274 to 1,537 s each on 16 vCPUs (AMD EPYC, Intel Xeon).", "a crystal's r²SCAN+rVV10 relaxation in VASP, with steps from PET-MAD, 3 runs (12 atoms): 330 to 717 s each on 8 vCPUs (AMD EPYC, Intel Xeon).", "a search of the faces with the learned potential PET-MAD, 2 runs (60 atoms): 322 to 571 s each on 16 vCPUs (AMD EPYC).", "a film's r²SCAN+rVV10 relaxation in VASP, with steps from PET-MAD, 3 runs (60 atoms): 725 to 919 s each on 16 vCPUs (AMD EPYC).", "relaxations with the learned potential PET-MAD (60 atoms): 134 s on 8 vCPUs (AMD EPYC).", "a film's single points in VASP, in r²SCAN+rVV10, r²SCAN, PBEsol and the LDA, with Bader's charges by critic2 (60 atoms): 1,388 s on 16 vCPUs (AMD EPYC).", "a film's r²SCAN+rVV10 single point in VASP, as a triplet (60 atoms): 2,355 s on 16 vCPUs (AMD EPYC).", "a film's one-shot HSE06 single point in VASP, after one in r²SCAN+rVV10 (60 atoms): 1,498 s on 16 vCPUs (AMD EPYC).", "a crystal's single points in VASP, in r²SCAN+rVV10, r²SCAN, PBEsol and the LDA, with Bader's charges by critic2, 2 runs (12 atoms): 263 to 312 s each on 8 vCPUs (AMD EPYC).", "a crystal's one-shot HSE06 single point in VASP, after one in r²SCAN+rVV10, 4 runs (12 atoms): 183 to 312 s each on 8 vCPUs (AMD EPYC).", "a crystal's single points in VASP, in r²SCAN+rVV10, r²SCAN, PBEsol and the LDA, with Bader's charges by critic2, 2 runs (12 atoms): 155 to 179 s each on 16 vCPUs (AMD EPYC)."]}